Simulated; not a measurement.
{"formula": "La2Ir3ZnSn4", "space_group": "P-4m2", "property": "Mössbauer parameters", "of": {"nucleus": "193Ir"}, "method": {"name": "r²SCAN", "program": "dft", "known_error": "These runs use's own PAW data, which differ from the ground state's."}, "notes": ["Spin–orbit coupling is left out, which can move the gradients at and beside Ir and Sn. In our tests it moved some heavy elements' by next to nothing, and Bi's in Bi₂Se₃ by over half."], "caution": "Some of these results are doubtful; see the notes after them.", "values": {"sites": {"Ir1": {"isomer_shift_mm_per_s": -0.55, "quadrupole_splitting_mm_per_s": -0.76, "Vzz_1e21_V_per_m2": -4.92, "asymmetry": 0, "Vzz_axis": "along c"}, "Ir2": {"isomer_shift_mm_per_s": 0.22, "quadrupole_splitting_mm_per_s": 0.36, "Vzz_1e21_V_per_m2": 2.31, "asymmetry": 0.27, "Vzz_axis": "at right angles to c"}}, "mean_isomer_shift_mm_per_s": -0.04}, "structure": {"cell": {"a": 4.538, "c": 10.831}, "sites": [["La", "2g", 0, 0.5, 0.2516], ["Ir", "1a", 0, 0, 0], ["Ir", "2g", 0, 0.5, 0.628], ["Zn", "1b", 0.5, 0.5, 0], ["Sn", "1c", 0.5, 0.5, 0.5], ["Sn", "1d", 0, 0, 0.5], ["Sn", "2g", 0, 0.5, 0.8672]], "relaxed_in": "r²SCAN", "starting_structure": "a calculated one from the Alexandria database"}, "ground_state": {"method": "r²SCAN", "program": "dft", "energy_above_hull_meV_per_atom": 59, "magnetic_order": "none"}, "notes_on_the_results": {"notes": ["The parameters are for atoms at rest. Velocities are for the γ ray of 73 keV. The splitting has the sign of eQVzz, for the ground level's tabulated quadrupole moment Q of +751 mb (Stone, IAEA, INDC(NDS)-0833, 2021). A site's number counts its element's sites in the structure's order.", "At Ir2, a coarser mesh of k-points changes the quadrupole splitting by 0.03 mm/s.", "By Löwdin's projections in the DFT code, Ir1's d orbitals hold 8.30 electrons, and dxy + dx²−y² − (dxz + dyz)/2 − dz² is +0.02, with z along the axis of Vzz; Ir2's d orbitals hold 8.25 electrons, and dxy + dx²−y² − (dxz + dyz)/2 − dz² is +0.03, with z along the axis of Vzz. These counts move charge from anions to cations, so they compare only between sites with like neighbours, and to about 0.03 electron. A positive imbalance makes Vzz more positive, but uneven p orbitals, which aren't counted, often outweigh it.", "The isomer shift is against Ir metal, from the density at the nucleus by a straight line that is fitted to the measured shifts of 7 sites. So few sites make the known error itself unsure, and five of them are complex ions, which we calculated in salts of our own choice."]}, "run_times": {"this_property": ["r²SCAN single point with electric field gradients (10 atoms, 1,690 k-points): 2.3 min on 4 vCPUs (Intel Xeon).", "r²SCAN single point with electric field gradients on a coarser k-mesh as a check (10 atoms, 784 k-points): 1.8 min on 4 vCPUs (Intel Xeon).", "r²SCAN single point (10 atoms, 384 k-points): 63 s on 4 vCPUs (Intel Xeon).", "Together these used 21 vCPU-minutes."]}}